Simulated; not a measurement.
{"formula": "Ba3Lu4O9", "space_group": "R32", "property": "self-trapping of a carrier as a small polaron", "of": {"carrier": "electron"}, "method": {"name": "r²SCAN supercell at one k-point, searched from several distortions in PBEsol, with the carrier's self-interaction avoided by taking its energy from an orbital of the distorted, neutral cell and its forces from a run with a twentieth of it", "program": "VASP 6.6.1, with our DFT code for the permittivities", "known_error": "In 34 cases in oxides and halides, of which only three were free holes, it agreed with measurement on whether a carrier traps itself."}, "notes": ["A starting distortion around a single atom was calculated for Ba and Lu, and for no other element.", "Only a few of the crystal's bonds and sites were distorted, so a trap elsewhere isn't ruled out.", "The remaining notes are on the crystal's structure and ground state.", "The gap in r²SCAN is typically 20 to 30% too narrow, by our tests."], "caution": "Some of these results are doubtful; see the notes after them.", "values": {"trapping_energy_eV": 0.0}, "structure": {"cell": {"a": 5.999, "c": 24.889}, "sites": [["Ba", "3a", 0, 0, 0], ["Ba", "6c", 0, 0, 0.4183], ["Lu", "6c", 0, 0, 0.157], ["Lu", "6c", 0, 0, 0.2819], ["O", "9d", 0.5498, 0, 0], ["O", "18f", 0.0121, 0.4611, 0.4436]], "relaxed_in": "r²SCAN", "starting_structure": "a calculated one from the Open Quantum Materials Database"}, "ground_state": {"method": "r²SCAN", "program": "our DFT code", "energy_above_hull_meV_per_atom": 8, "magnetic_order": "none"}, "notes_on_the_results": {"notes": ["The perfect crystal gains by a distortion that a defect or a carrier set off in another calculation, so it is probably unstable at 0 K, and these numbers are for the undistorted form.", "The supercell has 64 atoms, and its images lie 10.8 Å apart. In that cell, at one mean-value k-point, away from Γ, VASP relaxed five starting distortions with PBEsol, in which none bound the electron, and then the likeliest of them with r²SCAN. In r²SCAN, at that k-point, the undistorted cell's lowest empty orbital is 61% on Ba, 23% on Lu and 15% on O, counting only what lies within spheres about the atoms, which would miss much of it if it is s-like.", "No self-trapped electron was found. From the likeliest starting structure it spread too far to count as localised in both functionals, even when the forces that it exerts on the atoms were artificially increased. So the trapping energy is given as 0. A large polaron, wider than the cell, isn't ruled out.", "The remaining notes are on the crystal's structure and ground state.", "The crystal lies 8 meV per atom above another structure of this formula, one from the Materials Project in space group R3."]}, "run_times": {"this_property": ["Our DFT code, r²SCAN single point (16 atoms, 49 k-points): 8 s on 4 vCPUs (AMD EPYC).", "Our DFT code, r²SCAN DFPT Γ-point phonons, permittivity and Born charges with their ground state (16 atoms, 49 k-points, further k-points of its own for the field's response): 56 s on 16 vCPUs (AMD EPYC).", "pydefect, finite-size charge corrections, 2 runs: 2 s each on 4 vCPUs (AMD EPYC)."]}}